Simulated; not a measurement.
{"formula": "SrAu9Sn2", "space_group": "R-3m", "property": "optical response and colour of a metal", "method": {"name": "r²SCAN", "program": "dft", "known_error": "In our tests on 21 metals, its reflectance near 633 nm missed the measured one by 4 percentage points in the median, but by 19 to 28 in copper, TiN and AuAl₂, and in an earlier test by 38 in VN."}, "notes": ["The spectrum is that of independent particles, without local fields or spin–orbit coupling. The free electrons' damping isn't calculated, but taken as 0.1 eV. The transitions between bands are smeared by 0.1 eV, and their lifetimes, which would smooth peaks and dips, are left out.", "A reflectance is a flat surface's at normal incidence, and the colour is that of its mirror reflection in daylight. They and ε are means over polarisations. The film is free-standing and has that mean ε, and the sunlight is AM1.5G. The sphere is far smaller than the wavelength, and a value for a range is a mean over photon energy.", "r²SCAN puts the filled d bands of Au too high, so any transitions from them begin too low, in a true metal by some tenths of an eV.", "The lowest plasmon is taken as the first energy at which ε₁ rises through zero with an ε₂ under 2, or under 5 if that zero is sharp. The strongest peak of energy loss can lie far higher. Over 8 eV ε₁ often grazes zero, so the plasmon can be many eV wide, and another zero could have counted. Its energy hasn't been tested against measurement."], "values": {"unscreened_plasma_energy_of_free_electrons_eV": 4.2, "least_unscreened_plasma_energy_over_polarisations_eV": 4.08, "polarisation_of_plasmon_and_onset": "none, as they are those of the mean ε", "lowest_plasmon_eV": 11.03, "interband_onset_eV": null, "reflectance_percent": {"450 nm": 57, "550 nm": 56, "633 nm": 63, "650 nm": 64}, "permittivity_at_633_nm": {"ε1": -8.8, "ε2": 15}, "interband_ε2": {"0.5 eV": 120, "0.75 eV": 66, "1 eV": 42, "1.25 eV": 30, "1.5 eV": 26, "2 eV": 14, "3 eV": 11, "5 eV": 5.1}, "plasmonic_quality_−ε1/ε2_at_633_nm": 0.59, "colour_CIELAB": {"L*": 80, "a*": 5, "b*": 1, "C*": 5}, "sunlight_absorbed_by_an_opaque_piece_percent": 34, "daylight_through_a_10_nm_film_percent": 29, "width_of_hyperbolic_range_eV": 0.0, "absorption_of_a_small_sphere_in_water_um2_per_um3": {"400 to 700 nm": 19, "700 to 1350 nm": 4.4}, "mean_interband_ε2_from_800_to_2500_nm": 50}, "structure": {"cell": {"a": 5.685, "c": 27.405}, "sites": [["Sr", "3a", 0, 0, 0], ["Au", "3b", 0, 0, 0.5], ["Au", "6c", 0, 0, 0.3331], ["Au", "18h", 0.1665, 0.8335, 0.2503], ["Sn", "6c", 0, 0, 0.1594]], "relaxed_in": "r²SCAN", "starting_structure": "a calculated one from the Alexandria database"}, "ground_state": {"method": "r²SCAN", "program": "dft", "energy_above_hull_meV_per_atom": 74, "magnetic_order": "none"}, "notes_on_the_results": {"notes": ["The free electrons' plasma energy is 4.20 eV (4.3 across c and 4.1 along c). The mean ε₁ first rises through zero at 8.59 eV, but with an ε₂ of 2.5 that is too damped to count as a plasmon. With such a loss a zero counts only if its width is under a fifth of its energy, and this one's width is 7.43 eV. The lowest zero that is sharp, or has little loss, is the plasmon at 11.03 eV.", "The mean ε₂ of the transitions between bands is already over 1 at 0.3 eV, the lowest energy that is looked at, so no onset is given. A clear window, in which it stays under 1 just above the plasmon, is looked for only where the plasmon lies under 5 eV.", "At 633 nm, by axis, ε is −6.4 + 15i across c and −14 + 16i along c. Depending on the polarisation, it reflects 59% across c and 70% along c, a contrast of 11 points.", "The absorption of a small sphere of it in water has no strong, clear peak between 0.5 and 5 eV, but rises to 93 μm² per μm³ by 5 eV. The sphere's plasmon needs ε₁ near −3.5 and a small ε₂.", "The remaining notes are on the crystal's structure and ground state.", "The crystal's relaxation began in space group C2/m with 12 atoms in the primitive cell, and ended within 0.03 Å of the higher symmetry of space group R-3m."]}, "run_times": {"this_property": ["r²SCAN single point with independent-particle optics (12 atoms, 240 k-points, 120-point k-mesh for the optics, 183 bands, k·p interpolation between the k-points): 32 s on 16 vCPUs (AMD EPYC)."]}}